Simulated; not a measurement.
{"formula": "ZrRuAs", "space_group": "P-62m", "property": "plasma frequency and Fermi velocity", "method": {"name": "r²SCAN", "program": "The DFT code and BoltzTraP2 26.3.1", "known_error": "In our tests on 28 metals, its plasma frequencies missed the measured ones by 13% in the median and were mostly too high, most of all in the magnets Fe and FeSn, at 1.7 and 2.6 times the measured."}, "notes": ["BoltzTraP2 interpolated the bands from 126 irreducible k-points. The sums over the Fermi surface are at 300 K, without spin–orbit coupling. The plasma frequency is Drude's, unscreened. All electrons are taken to have one mean free path λ, which isn't calculated. Correlations that make electrons heavier are left out."], "caution": "The crystal's structure or ground state is in some doubt; see the notes after the results.", "values": {"plasma_frequency_eV": 2.75, "rms_fermi_velocity_1e5_m_per_s": 2.31, "resistivity_times_mean_free_path_1e-16_ohm_m2": 16.6, "lowest_plasma_frequency_eV": 1.77, "highest_plasma_frequency_eV": 4.05, "resistivity_times_mean_free_path_along_best_axis_1e-16_ohm_m2": 7.91, "resistivity_times_mean_free_path_along_worst_axis_1e-16_ohm_m2": 37.1}, "structure": {"cell": {"a": 6.59, "c": 3.926}, "sites": [["Zr", "3f", 0.4182, 0, 0], ["Ru", "3g", 0.7559, 0, 0.5], ["As", "1a", 0, 0, 0], ["As", "2d", "1/3", "2/3", 0.5]], "relaxed_in": "r²SCAN", "starting_structure": "a calculated one from the Materials Project"}, "ground_state": {"method": "r²SCAN", "program": "dft", "energy_above_hull_meV_per_atom": 7, "magnetic_order": "none"}, "notes_on_the_results": {"notes": ["The plasma frequency is 1.77 eV in the ab plane and 4.05 along c, with a root mean square of 2.75.", "The resistivity times λ is 37.1 × 10⁻¹⁶ Ω m² in the ab plane and 7.91 along c, with a harmonic mean of 16.6.", "The remaining notes are on the crystal's structure and ground state.", "The crystal lies 7 meV per atom above another structure of this formula, one built by analogy with a form of ZrRuP, in space group Pnma."]}, "run_times": {"this_property": ["r²SCAN single point with band energies, 2 runs (9 atoms, 360 k-points): 16 s (bands at 56 k-points) and 24 s (bands at 126 k-points) on 4 vCPUs (AMD EPYC).", "r²SCAN single point with band energies (9 atoms, 360 k-points, bands at 320 k-points): 31 s on 16 vCPUs (AMD EPYC).", "BoltzTraP2, band interpolation and Boltzmann transport, 2 runs (9 atoms, 6 bands): 3 s (56 irreducible k-points) and 3 s (126 irreducible k-points) on 4 vCPUs (Intel Xeon).", "Together these used 11 vCPU-minutes."]}}